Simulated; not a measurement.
{"formula": "AgAuTeSe3", "space_group": "P2_1/m", "property": "point defect", "of": {"defect": "interstitial H"}, "method": {"name": "r²SCAN+rVV10 supercell at one k-point, searched from several starting structures in PBEsol, corrected for its size, and set against HSE06's band edges", "program": "VASP 6.6.1, with our DFT code for the band edges and the permittivity, and pydefect 0.10.1 for the correction", "known_error": "Hydrogen's levels were 0.07 eV from measured ones on average in eight semiconductors; formation energies were 0.5 eV off for Schottky and Frenkel pairs, nearly all in halides, and a like calculation of neutral oxygen vacancies was 0.8 eV off; those tests had no host whose gap r²SCAN closes."}, "notes": ["Charges from +3 to −1 were calculated, in a supercell of 48 atoms whose images lie 11.6 Å apart. There, at one mean-value k-point, away from Γ, VASP relaxed 19 defect structures with PBEsol, and then, with r²SCAN+rVV10, the best at each charge that the defect held. A relaxation stops, often at its first step in the second functional, once it is predicted to gain under 4 meV more in the first or 8 meV in the second, and that gain is counted. One that runs out of steps may have up to 50 meV left. The size correction (after Kumagai and Oba) uses a static permittivity of 11 to 28 by axis, from our DFT code's perturbation theory with r²SCAN. That functional gives this crystal next to no gap, so the permittivity is a rough one, from a coarse k-mesh that avoids the points of high symmetry, and with the response to a field in HSE06.", "H₂ is taken as no richer than at 1000 K and 1 bar, and all else is at 0 K.", "The remaining notes are on the crystal's structure and ground state.", "r²SCAN+rVV10 puts Cu's and Ag's filled d levels too high, so such a compound's gap is typically 0.6 to 1.1 eV too narrow, and can close."], "caution": "Some of these results are doubtful; see the notes after them.", "values": {"host_band_gap_eV": 0.22, "stable_charges": [1, 0], "transition_levels": [{"charges": "+1/0", "above_valence_band_eV": 0.2, "below_conduction_band_eV": 0.02, "kind": "shallow donor"}], "formation_energy_with_fermi_level_at_valence_band_top_eV": {"+1": 1.16, "0": 1.37, "-1": 2.18}, "formation_energy_with_fermi_level_in_mid_gap_eV": 1.28, "growth_for_these_energies": {"favours_the_defect": "most", "chemical_potentials_from_elements_at_0_K_eV": {"H": -0.71}, "in_equilibrium_with": ["H₂ gas at 1000 K and 1 bar"]}}, "structure": {"cell": {"a": 4.437, "b": 7.856, "c": 8.646, "beta": 96.69}, "sites": [["Ag", "2e", 0.4893, 0.25, 0.6482], ["Au", "2a", 0, 0, 0], ["Te", "2e", 0.3828, 0.25, 0.9502], ["Se", "2e", 0.3977, 0.25, 0.35], ["Se", "4f", 0.0628, 0.0102, 0.2923]], "relaxed_in": "r²SCAN+rVV10", "starting_structure": "a calculated one, made by putting other elements into a structure from the Materials Project or the Crystallography Open Database and relaxing it with the learned potential PET-OMat"}, "ground_state": {"method": "r²SCAN+rVV10", "program": "our DFT code", "energy_above_hull_meV_per_atom": 36, "magnetic_order": "none"}, "notes_on_the_results": {"notes": ["Aligned by the mean electrostatic potential, HSE06's valence-band top lies 0.25 eV below r²SCAN+rVV10's, and its conduction-band bottom 0.07 eV above r²SCAN+rVV10's, whose bands overlap by 0.10 eV with the supercell's settings. Since its bands meet or nearly do, r²SCAN+rVV10's edges needn't be the same states as HSE06's, so whatever rests on them is rough. Spin–orbit coupling is left out, and may narrow that gap by up to a few tenths of an eV. Unless it is said below, a deep level stays put while those edges move, so its depth changes by that edge's shift.", "The level (+1/0) is shallow: no deeper state of its electron was found by a search that began in PBEsol, and a hydrogen-like model with a calculated band mass of 0.39 free-electron masses binds it by roughly 0.02 eV. No negative state was found to be stable in the gap (though the crossing (+1/−1) lies only 0.29 eV inside the conduction band).", "At a charge of +1, it has 1 Se at 1.52 Å.", "At a charge of −1 it or the atoms near it can rearrange, but the best such structure that was found misses being stable by 0.59 eV where it comes nearest: it has 1 Se at 1.52 Å.", "Only its likeliest places were calculated, so a lower one may have been missed. With so narrow a gap in r²SCAN the bands are far from parabolic, so the band mass is rough, and so is a shallow level's depth. Only the nearest neighbours are listed, so longer bonds may be left out."]}, "run_times": {"this_property": ["Our DFT code, r²SCAN single point, 2 runs (12 atoms): 9 s (45 k-points) and 44 s (300 k-points) on 4 vCPUs (Intel Xeon 6975P-C).", "Our DFT code, r²SCAN single point with band energies, 3 runs (12 atoms): from 22 s (160 k-points, bands at 10 k-points) to 40 s (160 k-points, bands at 248 k-points) on 4 vCPUs, summing to 85 s.", "Our DFT code, HSE06 single point with band energies (12 atoms, 54 k-points, bands at 7 k-points): 5.2 min on 16 vCPUs (Intel Xeon Platinum 8488C).", "Our DFT code, HSE06 single point (12 atoms, 54 k-points): 3.8 min on 16 vCPUs (AMD EPYC).", "Our DFT code, r²SCAN DFPT permittivity and Born charges with their ground state, stopped by an error (12 atoms, 45 k-points): 8.2 min on 16 vCPUs (Intel Xeon).", "Our DFT code, HSE06 DFPT permittivity and Born charges with their ground state (12 atoms, 45 k-points): 31 min on 32 vCPUs (AMD EPYC).", "Our DFT code, r²SCAN DFPT Γ-point phonons with their ground state (12 atoms, 45 k-points): 69 min on 4 vCPUs (Intel Xeon 6975P-C).", "pydefect, finite-size charge corrections, 19 runs: 2 s each on 4 vCPUs, summing to 38 s.", "Its runs, timed or not, include those on the perfect crystal, and any on an element, but not those behind its hull of competing phases."]}}